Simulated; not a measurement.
{"formula": "Cs2TeO4", "space_group": "Pnma", "property": "surface energy and band edges", "of": {"face": "(0 1 0)", "termination": "O, with Cs2TeO2 at 1.49 Å beneath it as cut"}, "method": {"name": "r²SCAN on a slab, with HSE06 for the band edges that are marked so", "program": "dft", "known_error": "In our tests on ten faces, ionisation energies were on average 0.4 eV off in HSE06 and 0.8 in r²SCAN, and up to 1.1 and 1.7 too low (MgO), and seven faces' affinities 0.3 and 0.4 eV off on average, and up to 0.9 and 1.2; the surface energy is untested."}, "notes": ["The band edges are the crystal's own, and leave out the face's states in the gap.", "The cut breaks 20.0 Cs–O (3.04 to 3.71 Å) bonds per nm², for the two new faces together.", "The slab is bare and stoichiometric. A learned potential (PET-OMat) chose its cut and starting positions, from which r²SCAN relaxed it, with its middle held. A reconstruction may have been missed.", "The values leave out spin–orbit coupling.", "The remaining notes are on the crystal's structure and ground state.", "The gap in r²SCAN is typically 20 to 30% too narrow, by our tests."], "caution": "The crystal's structure or ground state is in some doubt; see the notes after the results.", "values": {"surface_energy_J_per_m2": 0.22, "ionisation_energy_eV": 6.74, "electron_affinity_eV": 2.99, "ionisation_energy_hse06_eV": 7.59, "electron_affinity_hse06_eV": 2.66, "gap_at_face_eV": 3.41, "filled_surface_states_above_valence_top_eV": 0.34, "tensile_surface_stress_averaged_over_directions_N_per_m": 0.0, "outer_atoms_move_out_from_slab_middle_A": {"O": -0.24}}, "structure": {"cell": {"a": 8.554, "b": 6.673, "c": 11.719}, "sites": [["Cs", "4c", 0.0028, 0.25, 0.2121], ["Cs", "4c", 0.3317, 0.25, 0.9169], ["Te", "4c", 0.2799, 0.25, 0.5791], ["O", "4c", 0.1946, 0.25, 0.4361], ["O", "4c", 0.4924, 0.25, 0.5733], ["O", "8d", 0.2099, 0.0271, 0.6534]], "relaxed_in": "r²SCAN", "starting_structure": "a calculated one from the Materials Project", "slab": {"atoms": 84, "thickness_A": 20.0, "surface_cell": {"a": 8.55, "b": 11.72, "gamma": 90.0}}}, "ground_state": {"method": "r²SCAN", "program": "dft", "energy_above_hull_meV_per_atom": 0, "magnetic_order": "none"}, "notes_on_the_results": {"notes": ["The remaining notes are on the crystal's structure and ground state.", "Only estimates put some other structures of this formula higher, so one may still be lower. They rest partly on a stored DFT result in the DFT code's r²SCAN+rVV10, shifted by a fit to the scale of the DFT code's r²SCAN, and partly on a structure that a learned potential relaxed, and DFT didn't."]}, "run_times": {"this_property": ["The learned potential PET-OMat, first guess at the structure, which DFT may not use (28 atoms): 21 s on 4 vCPUs (AMD EPYC).", "The learned potential PET-OMat, screening and relaxations of candidate slabs, 3 runs (at most 128 atoms): from 80 s (1 face) to 18 min (13 faces) on 16 vCPUs, summing to 24 min.", "r²SCAN relaxation in a fixed cell (56 atoms, 4 k-points, cell with vacuum, 11 steps): 4.2 min on 4 vCPUs (Intel Xeon).", "r²SCAN relaxation in a fixed cell, 7 runs (cell with vacuum): from 17 s (28 atoms, 6 k-points, 7 steps) to 80 s (84 atoms, 4 k-points, 7 steps) on 16 vCPUs (AMD EPYC), summing to 4.8 min.", "r²SCAN single point, 9 runs: from 16 s (28 atoms, 4 k-points, cell with vacuum) to 49 s (56 atoms, 6 k-points, cell with vacuum) on 4 vCPUs, summing to 4.1 min.", "r²SCAN single point, 6 runs (cell with vacuum): from 18 s (56 atoms, 9 k-points) to 43 s (84 atoms, 6 k-points) on 16 vCPUs (AMD EPYC), summing to 2.7 min.", "r²SCAN single point with band energies, 4 runs (cell with vacuum): from 39 s (56 atoms, 9 k-points, bands at 16 k-points) to 88 s (84 atoms, 6 k-points, bands at 14 k-points) on 16 vCPUs (AMD EPYC), summing to 4.3 min.", "r²SCAN single point with band energies (28 atoms, 12 k-points, bands at 1 k-point): 19 s on 4 vCPUs (AMD EPYC).", "HSE06 single point (28 atoms, 12 k-points): 18 s on 32 vCPUs (AMD EPYC).", "HSE06 single point, 4 runs (cell with vacuum): from 30 s (28 atoms, 4 k-points) to 2.3 min (56 atoms, 4 k-points) on 16 vCPUs (AMD EPYC), summing to 4.4 min.", "Together these used 11 vCPU-hours.", "These runs were for 4 cuts of its faces together."]}}